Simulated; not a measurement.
{"formula": "ZnS", "space_group": "F-43m", "property": "a dopant's or impurity's charge states, levels and formation energy", "of": {"defect": "interstitial As"}, "series": ["Guests between the atoms in ZnS (F-43m)", "As between the atoms in different crystals"], "results": {"r²SCAN": {"method": {"name": "r²SCAN supercell at one k-point, searched from several starting structures in PBEsol, corrected for its size, and set against HSE06's band edges, with the energies of the states that are stable or nearly so from a larger supercell of 128 atoms", "program": "VASP 6.6.1 for the supercells and the alignment of the band edges, and our DFT code for the host's permittivities, gap in HSE06 and competing phases, with our own scripts for the search, the relaxations and the size correction", "known_error": "As it's run here, against 10 measured levels of interstitials (all in Si or Ge), this method was 0.08 eV off on average, or 7% of the gap (18% at worst), where guessing mid-gap is 27% off. Any that it didn't find in the gap (2) count as at its edge. That passed our mark. The tests of the method as it's run here weren't blind: the calculation, and our rules for which values count, were refined after results on those cases had been seen, though nothing was fitted to them. Localised holes have come out as much as 0.8 eV too deep, which for Zn in Ga₂O₃ was 108% of the measured depth. Formation energies were checked only for 8 interstitial 3d metals in Si, and were 0.43 eV (16%) from measured ones on average, and mostly too low.", "formation_energies": "They are VASP's, all raised by 0.02 eV, which is our DFT code's difference from it on single points at a charge of −1, each with its own elements. That is because VASP's PAW files here are lighter."}, "values": {"host_band_gap_in_HSE06_eV": 3.38, "stable_charges": [3, 2, 1, 0, -1], "further_charges_may_be_stable": true, "transition_levels": [{"charges": "+3/+2", "above_valence_band_eV": 0.6, "below_conduction_band_eV": 2.78}, {"charges": "+2/+1", "above_valence_band_eV": 0.66, "below_conduction_band_eV": 2.72}, {"charges": "+1/0", "above_valence_band_eV": null, "below_conduction_band_eV": null}, {"charges": "0/-1", "rests_on": "the carrier's orbital in the distorted cell without it, which avoids self-interaction", "above_valence_band_eV": 2.21, "below_conduction_band_eV": 1.17, "kind": "hole localised at the defect"}], "formation_energy_with_fermi_level_at_valence_band_top_eV": {"+3": 1.36, "+2": 1.96, "+1": 2.62, "0": 4.26, "-1": 6.46, "-2": 10.45}, "formation_energy_with_fermi_level_in_mid_gap_eV": 4.26, "growth_for_these_energies": {"favours_the_defect": "most", "chemical_potentials_from_elements_at_0_K_eV": {"As": 0.0}, "in_equilibrium_with": ["elemental As"]}, "unpaired_electrons": {"+3": 0, "+2": 1, "+1": 0, "0": 1, "-1": 0}}, "bader_charges": {"method": "Bader's partition of r²SCAN's density in our DFT code, on VASP's structures and spins, in units of e. They are usually much smaller than formal charges.", "by_the_cell's_charge": {"+3": {"guest": 0.87, "nearest_neighbours": [{"element": "S", "count": 3, "mean_charge": -0.79, "in_the_perfect_crystal": -0.97}]}, "+2": {"guest": 0.54, "nearest_neighbours": [{"element": "Zn", "count": 1, "mean_charge": 0.86, "in_the_perfect_crystal": 0.97}, {"element": "S", "count": 2, "mean_charge": -0.79, "in_the_perfect_crystal": -0.97}]}, "+1": {"guest": 0.28, "nearest_neighbours": [{"element": "Zn", "count": 1, "mean_charge": 0.8, "in_the_perfect_crystal": 0.97}, {"element": "S", "count": 2, "mean_charge": -0.83, "in_the_perfect_crystal": -0.97}]}, "−1": {"guest": -0.36, "nearest_neighbours": [{"element": "Zn", "count": 3, "mean_charge": 0.85, "in_the_perfect_crystal": 0.97}, {"element": "S", "count": 1, "mean_charge": -0.87, "in_the_perfect_crystal": -0.97}]}}}, "second_code": {"method": "Our DFT code repeated the stable states in r²SCAN as single points on VASP's structures and spins, with its own PAW files and its own energies of the elements. It then searched each for a lower electronic state, with the spin free and the atoms held. The structures, the band edges, any change in a larger supercell and any hydrogen-like estimate are taken from the first calculation, so those aren't checked. For a localised carrier only the closed shell at its structure was repeated, since its energy is taken from that.", "levels_above_valence_band": {"(+3/+2)": {"VASP_eV": 0.6, "dft_eV": 0.62, "difference_as_percent_of_the_gap": 0.5}, "(+2/+1)": {"VASP_eV": 0.66, "dft_eV": 0.66, "difference_as_percent_of_the_gap": 0.2}, "(0/−1)": {"VASP_eV": 2.21, "dft_eV": 2.19, "difference_as_percent_of_the_gap": -0.4}}, "formation_energy_from_the_elements_in_mid_gap": {"VASP_eV": 4.24, "dft_eV": 4.26, "difference_as_percent": 0.4}, "search_by_charge": {"+3": "It found no state more than 0.05 eV lower.", "+2": "It found no state more than 0.05 eV lower.", "+1": "It found no state more than 0.05 eV lower.", "−1": "It found no state more than 0.05 eV lower."}}, "g0w0": {"method": "Our DFT code ran G₀W₀ from r²SCAN, without spin–orbit coupling, on the host's own cell, with a k-mesh of 4×4×4, and on the defect's closed shells, with the supercell's 54 sites and one k-point. A closed shell's quasiparticle gives the level with the atoms held, and our own code corrects that for the cell's size, taking its charge as a point. VASP's energy of the relaxation that follows is added where an electron leaves, and subtracted where one arrives. A level that takes several electrons at once is the mean of its steps. These levels weren't converged in the cell's size or checked against measurements, and a d or f level can depend strongly on the functional from which G₀W₀ starts.", "host's_gap_eV": 3.76, "levels": {"(+3/+2)": {"r²SCAN's_level_as_percent_of_HSE06's_gap": 18, "G₀W₀'s_level_above_its_valence_band_eV": 0.88, "as_percent_of_its_gap": 23, "steps": [{"from_charge": 3, "to_charge": 2, "G₀W₀'s_level_with_the_atoms_held_eV": 1.88, "r²SCAN's_relaxation_energy_eV": 0.98, "further_fall_to_the_orientation_as_found_eV": 0.09, "note": "That relaxation is to the final state as relaxed again from its copy nearest the initial structure. The further fall is probably an artefact of this supercell and its k-point. It enters the level as a relaxation does, since the larger supercell's change counts from the orientation as found.", "change_in_a_larger_supercell_eV": 0.07}]}, "(+2/+1)": {"r²SCAN's_level_as_percent_of_HSE06's_gap": 19, "G₀W₀'s_level_above_its_valence_band_eV": 0.89, "as_percent_of_its_gap": 24, "steps": [{"from_charge": 1, "to_charge": 2, "G₀W₀'s_level_with_the_atoms_held_eV": 0.48, "r²SCAN's_relaxation_energy_eV": 0.44, "change_in_a_larger_supercell_eV": -0.03}]}}}}, "HSE06": {"method": {"name": "HSE06 supercell at one k-point, with the atoms relaxed from where r²SCAN left them after a search in PBEsol, and also from where the other hybrid did, and corrected for its size, with r²SCAN's changes of energy in a larger supercell of 128 atoms", "program": "Our DFT code, after the semilocal runs in VASP 6.6.1, with our own scripts for the search, the relaxations and the size correction", "known_error": "As it's run here, against 9 measured levels of interstitials (all in Si or Ge), this method was 0.13 eV off on average, or 12% of the gap (28% at worst), where guessing mid-gap is 26% off. Any that it didn't find in the gap (2) count as at its edge. That missed our pass mark, since it lacked over a fifth of the levels. It gave no value for 1 more. The tests of the method as it's run here weren't blind: the calculation, and our rules for which values count, were refined after results on those cases had been seen, though nothing was fitted to them. It usually binds a localised hole less deeply than the study in r²SCAN does."}, "values": {"host_band_gap_eV": 3.38, "stable_charges": [3, 2, 1, 0, -1], "further_charges_may_be_stable": true, "transition_levels": [{"charges": "+3/+2", "above_valence_band_eV": 0.65, "below_conduction_band_eV": 2.73}, {"charges": "+2/+1", "above_valence_band_eV": 0.65, "below_conduction_band_eV": 2.73}, {"charges": "+1/0", "below_conduction_band_eV": 1.55}, {"charges": "0/-1", "above_valence_band_eV": 2.13, "below_conduction_band_eV": 1.25}]}}, "DD-RSH-CAM": {"method": {"name": "DD-RSH-CAM supercell at one k-point, with the atoms relaxed from where r²SCAN left them after a search in PBEsol, and also from where the other hybrid did, and corrected for its size, with r²SCAN's changes of energy in a larger supercell of 128 atoms", "program": "Our DFT code, after the semilocal runs in VASP 6.6.1, with our own scripts for the search, the relaxations and the size correction", "known_error": "As it's run here, against 9 measured levels of interstitials (all in Si or Ge), this method was 0.23 eV off on average, or 20% of the gap (54% at worst), and mostly too high, where guessing mid-gap is 26% off. Any that it didn't find in the gap (2) count as at its edge. That missed our pass mark, since it lacked over a fifth of the levels. It gave no value for 1 more. The tests of the method as it's run here weren't blind: the calculation, and our rules for which values count, were refined after results on those cases had been seen, though nothing was fitted to them. Localised holes have come out over 1 eV too deep, which for Li in MgO is over 150% of the measured depth."}, "values": {"host_band_gap_eV": 4.09, "stable_charges": [3, 2, 1, 0, -1], "further_charges_may_be_stable": true, "transition_levels": [{"charges": "+3/+2", "above_valence_band_eV": 1.04, "below_conduction_band_eV": 3.05}, {"charges": "+2/+1", "above_valence_band_eV": 1.2, "below_conduction_band_eV": 2.89}, {"charges": "+1/0", "below_conduction_band_eV": 1.79}, {"charges": "0/-1", "above_valence_band_eV": 2.54, "below_conduction_band_eV": 1.55}]}}}, "formation_energy_from_the_elements_in_mid_gap": {"about": "The guest comes from its element at 0 K, and any atom that it replaces returns to its own, so no compound limits their chemical potentials. The Fermi level is in the middle of HSE06's gap, and each method has its own lowest charge there. The elements have r²SCAN's structures and magnetic orders in each method, but for weak moments and moves worth under 0.05 eV, and any change that r²SCAN found in a larger supercell is added in each. Unless it's noted otherwise, the r²SCAN and rev-vdW-DF2 values are VASP's, shifted by our DFT code's difference from it on single points in r²SCAN. The HSE06 value comes from the same code and supercells as its levels, with no dispersion forces. The rev-vdW-DF2 value comes from single points in VASP on r²SCAN's structures and spins, at each charge within 0.5 eV of the lowest in r²SCAN. HSE06's and rev-vdW-DF2's formation energies haven't been checked against measurements. The charge in mid-gap is 0 in r²SCAN, +1 in HSE06.", "r²SCAN": {"program": "VASP, shifted towards our DFT code", "charge": 0, "energy_eV": 4.26}, "HSE06": {"program": "our DFT code", "charge": 1, "energy_eV": 4.37, "by_charge_with_fermi_level_at_valence_band_top_eV": {"+3": 1.38, "+2": 2.03, "+1": 2.68, "0": 4.51, "−1": 6.64}}, "rev-vdW-DF2": {"no_value": "In r²SCAN the state in mid-gap has a localised carrier that this functional isn't expected to hold, so it wasn't run."}, "agreement": {"on_the_sign": "they agree", "spread_eV": 0.11, "spread_as_percent_of_the_mean_size": 3}}, "explaining_quantities": {"about": "These are for the first supercell, and the charges that came out stable, except those whose energy is only an estimate. Each functional relaxes from the last one's structure, and stops once it's predicted to gain under 8 meV more (16 in r²SCAN, after its first step), so distances may be a few hundredths of an Å off its own minimum, or still the last one's. One k-point can split bonds that should be equal, by as much as 6% for a soft centre in a narrow gap, and so a splitting of that size doesn't show a real distortion. A guest's move off its site may be false too. Orbitals are Kohn–Sham ones at the supercell's one k-point, which misses the band edges, and count from that functional's own valence-band top with no correction for the cell's charge, so they aren't transition levels. The nearest atoms needn't all be bonded.", "host_band_edges_on_r²SCAN's_structure_with_the_mean_potentials_aligned": {"r²SCAN": {"valence_band_top_eV": 0.0, "conduction_band_bottom_eV": 2.7}, "HSE06": {"valence_band_top_eV": -0.45, "conduction_band_bottom_eV": 2.92}}, "host_static_permittivity_in_r²SCAN_principal_values": [8.5, 8.5, 8.5], "r²SCAN": {"moments_and_shares": "within VASP's atomic spheres", "by_charge": {"+3": {"nearest_atoms_Å": {"S": [2.27, 2.28, 2.41], "Zn": [2.87]}, "largest_move_of_a_host_atom_Å": 2.44, "the_cell's_moment_μB": 0, "highest_filled_orbital": {"eV": -0.21, "percent_on_the_guest": 0}, "lowest_empty_orbital": {"eV": 1.81, "percent_on_the_guest": 41}}, "+2": {"nearest_atoms_Å": {"S": [2.26, 2.27], "Zn": [2.45, 2.9]}, "largest_move_of_a_host_atom_Å": 1.34, "the_cell's_moment_μB": 1, "moment_on_the_guest_μB": 0.26, "highest_filled_orbital": {"eV": 0.22, "percent_on_the_guest": 30}, "lowest_empty_orbital": {"eV": 0.95, "percent_on_the_guest": 36}}, "+1": {"nearest_atoms_Å": {"Zn": [2.28, 2.9], "S": [2.29, 2.34]}, "largest_move_of_a_host_atom_Å": 1.23, "the_cell's_moment_μB": 0, "highest_filled_orbital": {"eV": 0.74, "percent_on_the_guest": 31}, "lowest_empty_orbital": {"eV": 2.6, "percent_on_the_guest": 42}}, "0": {"nearest_atoms_Å": {"S": [2.18], "Zn": [2.32, 2.41, 2.6]}, "largest_move_of_a_host_atom_Å": 1.33, "percent_of_the_trapped_carrier_on_the_guest": 36}, "-1": {"nearest_atoms_Å": {"S": [2.2], "Zn": [2.29, 2.36, 2.36]}, "largest_move_of_a_host_atom_Å": 1.71, "the_cell's_moment_μB": 0, "highest_filled_orbital": {"eV": 1.17, "percent_on_the_guest": 20}, "lowest_empty_orbital": {"eV": 3.6, "percent_on_the_guest": 0}}}}, "HSE06": {"moments_and_shares": "Hirshfeld's and Voronoi's, in our DFT code", "by_charge": {"+3": {"nearest_atoms_Å": {"S": [2.26, 2.27, 2.37], "Zn": [2.87]}, "largest_move_of_a_host_atom_Å": 2.45, "the_cell's_moment_μB": 0, "highest_filled_orbital": {"eV": -0.24, "percent_on_the_guest": 0}, "lowest_empty_orbital": {"eV": 2.7, "percent_on_the_guest": 34}}, "+2": {"nearest_atoms_Å": {"S": [2.28, 2.29, 2.85], "Zn": [2.84]}, "largest_move_of_a_host_atom_Å": 2.25, "the_cell's_moment_μB": 1, "moment_on_the_guest_μB": 0.55, "highest_filled_orbital": {"eV": 0.57, "percent_on_the_guest": 42}, "lowest_empty_orbital": {"eV": 2.18, "percent_on_the_guest": 49}}, "+1": {"nearest_atoms_Å": {"S": [2.28, 2.32], "Zn": [2.3, 2.9]}, "largest_move_of_a_host_atom_Å": 1.25, "the_cell's_moment_μB": 0, "highest_filled_orbital": {"eV": 0.86, "percent_on_the_guest": 32}, "lowest_empty_orbital": {"eV": 3.48, "percent_on_the_guest": 35}}, "0": {"nearest_atoms_Å": {"S": [2.17], "Zn": [2.34, 2.4, 2.66]}, "largest_move_of_a_host_atom_Å": 1.36, "the_cell's_moment_μB": 1, "moment_on_the_guest_μB": 0.47, "highest_filled_orbital": {"eV": 1.1, "percent_on_the_guest": 38}, "lowest_empty_orbital": {"eV": 2.59, "percent_on_the_guest": 41}}, "-1": {"nearest_atoms_Å": {"S": [2.21], "Zn": [2.36, 2.36]}, "largest_move_of_a_host_atom_Å": 1.72, "the_cell's_moment_μB": 0, "highest_filled_orbital": {"eV": 1.28, "percent_on_the_guest": 22}, "lowest_empty_orbital": {"eV": 4.32, "percent_on_the_guest": 0}}}}, "DD-RSH-CAM": {"moments_and_shares": "Hirshfeld's and Voronoi's, in our DFT code", "by_charge": {"+3": {"nearest_atoms_Å": {"S": [2.25, 2.25, 2.35], "Zn": [2.86]}, "largest_move_of_a_host_atom_Å": 2.45, "the_cell's_moment_μB": 0, "highest_filled_orbital": {"eV": -0.26, "percent_on_the_guest": 1}, "lowest_empty_orbital": {"eV": 3.44, "percent_on_the_guest": 33}}, "+2": {"nearest_atoms_Å": {"S": [2.26, 2.27, 2.87], "Zn": [2.83]}, "largest_move_of_a_host_atom_Å": 2.25, "the_cell's_moment_μB": 1, "moment_on_the_guest_μB": 0.55, "highest_filled_orbital": {"eV": 0.68, "percent_on_the_guest": 42}, "lowest_empty_orbital": {"eV": 2.82, "percent_on_the_guest": 48}}, "+1": {"nearest_atoms_Å": {"S": [2.26, 2.3], "Zn": [2.32, 2.9]}, "largest_move_of_a_host_atom_Å": 1.3, "the_cell's_moment_μB": 0, "highest_filled_orbital": {"eV": 1.0, "percent_on_the_guest": 34}, "lowest_empty_orbital": {"eV": 4.26, "percent_on_the_guest": 34}}, "0": {"nearest_atoms_Å": {"S": [2.17], "Zn": [2.35, 2.42, 2.68]}, "largest_move_of_a_host_atom_Å": 1.36, "the_cell's_moment_μB": 1, "moment_on_the_guest_μB": 0.49, "highest_filled_orbital": {"eV": 1.24, "percent_on_the_guest": 39}, "lowest_empty_orbital": {"eV": 3.31, "percent_on_the_guest": 43}}, "-1": {"nearest_atoms_Å": {"S": [2.2], "Zn": [2.32, 2.37, 2.37]}, "largest_move_of_a_host_atom_Å": 1.73, "the_cell's_moment_μB": 0, "highest_filled_orbital": {"eV": 1.42, "percent_on_the_guest": 24}, "lowest_empty_orbital": {"eV": 5.04, "percent_on_the_guest": 0}}}}}, "structure": {"host": {"relaxed_in": "r²SCAN", "relaxed_by": "our DFT code", "cell": {"a": 5.39}, "sites": [["Zn", "4a", 0, 0, 0], ["S", "4c", 0.25, 0.25, 0.25]], "starting_structure": "a measured one from the Crystallography Open Database"}, "defect_in_r²SCAN": {"supercell_vectors_Å": [[-8.085, 0.0, 8.085], [0.0, 8.085, 8.085], [-8.085, 8.085, 0.0]], "the_16_nearest_atoms_from_the_guest_by_charge_Å": {"+3": [["S", -0.46, 0.43, -2.18], ["S", 2.18, 0.44, 0.47], ["S", -0.57, -2.27, 0.57], ["Zn", -1.92, 1.95, -0.86], ["Zn", 0.86, 1.96, 1.92], ["Zn", -2.11, -0.63, 2.11], ["S", -0.49, 3.2, 0.49], ["S", -3.24, 0.53, 0.48], ["S", -0.48, 0.53, 3.24], ["Zn", 0.86, -3.28, -0.86], ["S", 2.25, -2.24, -2.25], ["Zn", 0.93, 1.88, -3.54], ["Zn", 3.54, 1.88, -0.93], ["Zn", 3.57, -0.94, 1.89], ["Zn", -1.89, -0.94, -3.57], ["Zn", -2.06, -3.63, -0.9]], "+2": [["S", 0.64, -0.65, -2.07], ["S", 0.53, 2.09, 0.71], ["Zn", -2.29, 0.65, -0.58], ["Zn", 1.93, -2.08, -0.59], ["Zn", 1.88, 0.68, 2.15], ["S", -2.71, -0.85, 0.99], ["Zn", -0.92, -2.03, 2.13], ["S", 3.19, -0.63, 0.73], ["S", 0.4, -3.3, 0.69], ["S", 0.39, -0.61, 3.4], ["S", -2.44, 2.17, -2.09], ["Zn", 1.83, 0.88, -3.39], ["Zn", 1.8, 3.45, -0.76], ["Zn", -0.97, -1.98, -3.34], ["Zn", -1.02, 3.44, 2.1], ["S", 3.18, 2.09, -1.99]], "+1": [["Zn", -2.1, 0.66, -0.59], ["S", 0.84, -0.7, -2.01], ["S", 0.61, 2.1, 0.84], ["Zn", 2.01, -2.04, -0.43], ["S", -2.69, -0.76, 1.12], ["Zn", -0.88, -1.9, 2.17], ["Zn", 1.92, 0.7, 2.24], ["S", 0.48, -3.28, 0.84], ["S", 3.29, -0.62, 0.88], ["S", 0.46, -0.59, 3.54], ["Zn", -0.82, -1.93, -3.2], ["Zn", 1.93, 0.92, -3.26], ["S", -2.46, 2.27, -2.0], ["Zn", 1.85, 3.46, -0.6], ["Zn", -0.9, 3.42, 2.19], ["S", -2.18, -3.22, -1.8]], "0": [["S", -1.29, 0.0, 1.75], ["Zn", 1.01, 1.97, -0.69], ["Zn", -1.88, -1.24, -0.86], ["Zn", 0.86, -1.13, 2.18], ["S", 2.17, 0.31, -2.01], ["S", 2.17, -2.43, 0.71], ["S", -0.47, -2.56, -2.13], ["Zn", 0.84, -1.06, -3.35], ["S", -0.54, 3.05, -1.98], ["Zn", 3.49, -1.02, -0.64], ["Zn", -2.1, 1.97, 2.37], ["S", -3.21, 0.28, -1.99], ["Zn", 0.83, -3.78, -0.66], ["S", 2.27, 3.11, 0.77], ["S", -3.18, -2.39, 0.7], ["S", 2.18, 0.31, 3.4]], "-1": [["S", -1.55, 0.05, 1.57], ["Zn", 0.86, 1.94, -0.87], ["Zn", -1.69, -1.16, -1.16], ["Zn", 1.15, -1.19, 1.68], ["S", 2.16, 0.32, -2.17], ["S", 2.45, -2.53, 0.3], ["S", -0.32, -2.53, -2.45], ["Zn", -2.12, 2.05, 2.09], ["S", 2.33, 0.29, 3.04], ["S", -3.06, 0.3, -2.35], ["S", 2.33, 3.11, 0.42], ["S", -0.44, 3.1, -2.34], ["S", -3.07, -2.41, 0.31], ["S", -0.32, -2.44, 3.05], ["Zn", 0.99, -1.02, -3.67], ["Zn", 3.66, -1.03, -1.02]]}}}, "notes": {"on all the methods": ["Charges from +3 to −3 were calculated, in a supercell of 54 atoms whose images lie 11.4 Å apart. There, at one mean-value k-point, away from Γ, VASP relaxed 193 defect structures with PBEsol, and then, with r²SCAN, the best at each charge that the defect held. A relaxation stops, often at its first step in the second functional, once it is predicted to gain under 4 meV more in the first or 8 meV in the second (16 after its first step), and that gain is counted. One that runs out of steps may have up to 50 meV left. The size correction (after Kumagai and Oba) uses a static permittivity of 8.5. Of the structures in PBEsol, 132 began from random places, at charges of +3, +2, +1, 0, −1 and −2, and seven of these came to no usable end. An earlier best structure at each such charge was also relaxed further in PBEsol, towards a tolerance of 0.2 meV. Where PBEsol left other forms near the best there, the lowest few were relaxed in r²SCAN too. Last, ten in PBEsol began from the best structure of a nearby charge. That stage, with its finds carried to nearby charges, lowered the first supercell's own state by 0.31 eV at 0, 0.16 eV at −1 and 0.28 eV at −2.", "Only its likeliest places and some random ones were calculated, so a lower one may have been missed.", "A guest that takes a host atom's site, and leaves that atom between the others, can count as this defect too, but the search often misses such forms. The values aren't compared with those of the two as separate defects, which may cost less.", "Only the nearest neighbours are listed, so longer bonds may be left out.", "Every value leaves out spin–orbit coupling, which in r²SCAN narrows the host's gap by 0.02 eV (1%).", "The host was relaxed with its symmetry kept. On a coarser k-mesh that both codes took, VASP's gap with the supercell's PAW files differs from our DFT code's in HSE06 by −0.023 eV (−0.7%), and in DD-RSH-CAM by −0.018 eV (−0.4%).", "DD-RSH-CAM's share of exact exchange comes from the electronic permittivity in r²SCAN, and wasn't made self-consistent. Fitted to the screening in the random-phase approximation on r²SCAN's bands, its inverse range is 1.30 Å⁻¹.", "The search can still miss a lower structure. In 91 settled defects of a random sample, twelve further random starting structures at each charge that they held lowered the least energy at some Fermi level by over 0.1 eV in 11, in r²SCAN's first supercell. The median of those falls was 0.4 eV (17% of the gap), and the largest 1.9 eV. Counting unstable charges too, 27 of 424 states fell by over 0.1 eV. This record's search had one more round than was tested there, and how often that still misses a structure wasn't measured.", "At a charge of 0, −1 and −2, the search's last stage replaced its earlier state, for a gain of under 0.5 eV. That earlier state could still be the lower in a larger supercell or a hybrid.", "To scale any error here, 0.1 eV is 3% of this crystal's gap in HSE06. The tests and other runs of ours that the methods' notes cite mostly used earlier builds of the programs."], "on r²SCAN": ["Aligned by the mean electrostatic potential, HSE06's valence-band top lies 0.45 eV below r²SCAN's, and its conduction-band bottom 0.22 eV above r²SCAN's, whose gap is 2.70 eV with the supercell's settings. Unless it is said below, a deep level stays put while those edges move, so its depth changes by that edge's shift.", "With r²SCAN, VASP also relaxed the states that are stable or nearly so in a larger supercell, of 128 atoms whose images lie 15.2 Å apart, and corrected them likewise. That changed their energies by −0.16 eV at +3, −0.08 eV at +2, −0.11 eV at +1, −0.06 eV at 0, −0.03 eV at 0 with the hole trapped and −0.01 eV at −1. The results include those changes, while the structures and the relaxation that follows a capture are the first cell's. Any other charge takes the change of the nearest one that was repeated without a trapped carrier. Counting from the valence-band top, the first cell alone gave (+3/+2) at 0.52 eV; (+2/+1) at 0.69 eV; (+1/0) unsettled at 1.55 eV; (0/−1) at 2.19 eV.", "The level (+1/0) isn't settled, since if the localised hole comes out too deep, it comes out too near the valence band. The crossing (+1/−1) doesn't depend on that, and lies 1.92 eV above the valence-band top. At the level (0/−1) the hole is localised on and around one As (one with 1 S neighbour). Its energy is taken from the orbital that it empties, in the distorted cell with that orbital filled, since r²SCAN would spread it out, and moves with the valence-band top from r²SCAN to HSE06.", "At a charge of −1, it has 1 S at 2.20 Å and 3 Zn at 2.29 to 2.36 Å, and one S atom has moved 1.7 Å away from it. At a charge of +1, it has 1 Zn at 2.28 Å and 2 S at 2.29 to 2.34 Å, and one Zn atom has moved 1.2 Å away from it. At a charge of +2, with one unpaired electron and 40% of the atoms' spin on one As, it has 2 S at 2.27 Å and 1 Zn at 2.45 Å, and one Zn atom has moved 1.3 Å away from it. At a charge of +3, it has 3 S at 2.27 to 2.41 Å, and one Zn atom has moved 2.4 Å away from it. At a charge of 0 the defect has the localised hole. 36% of its orbital is on one As, with 29% in all on two S and 6% on one Zn nearby. The As's bond to S, of 2.20 Å, shortens by 0.02 Å.", "The following capture's numbers are only for information, and aren't settled, since the carrier is loosely trapped, and in an earlier test in GaN such a one's emission came out 0.8 eV too low, or 23% of its gap. At a charge of 0 the defect can capture an electron from the conduction-band bottom, which frees 1.17 eV. The atoms then move, by 7.3 amu^½ Å in mass-weighted distance, and give 0.65 eV to phonons, so the emission peaks at 0.52 eV. Of that relaxation, 0.18 eV is the correction for the cell's size, mostly for the ions' polarisation beyond it. The motion and its forces are only those within the cell. By the forces that set off that motion, the phonons' mean energy is 25 meV, and so the Huang–Rhys factor is 26. That makes the band 0.30 eV wide at half its height in the cold, and 0.45 eV at 300 K. The two states' parabolas cross 0.11 eV up, which is the classical barrier to capture without light. Any error in HSE06's gap passes into these energies.", "At a charge of −3 the search's last stage found a form 1.7 eV lower in PBEsol. It isn't counted, since it moved atoms too far out for this cell, may have distorted the crystal as a whole, or didn't settle in r²SCAN, so such a state isn't ruled out, and the energy and levels at that charge may be off by as much. The search stops at a charge of +3, though the defect may have more electrons to lose. So a level may be missing, and the formation energy too high where the Fermi level is low.", "These numbers aren't settled, and are only for information. With the Fermi level at the valence-band top, the formation energy came out at 15.95 eV at a charge of −3. Counted from the valence-band top, the runs put the level (+1/0) at 1.64 eV.", "The size correction reaches 2.3 eV in the first supercell, so the energy at a charge of +3 is less sure. In GaN, two holes that spread as far over their neighbours as this one still came out about 0.2 eV too deep, or 6% of its gap, in the larger supercell. The charges +2 and 0 are stable by 0.28 eV at most, which is within this method's error, so they may not all be stable. HSE06 often makes so wide a gap too narrow, by a few tenths of an eV or, in the widest, by over 2 eV, so levels may lie further from one edge or both than is given, and one just inside the true gap may be missed. The edges' error also passes into the formation energies of charged states, and of those with a shallow or localised carrier.", "The chemical potentials rest on energies at 0 K in r²SCAN, by our DFT code, of the elements, the host and any competing phases, each relaxed within its symmetry and searched for lower magnetic states in small cells. Those phases were picked from lists of known and predicted crystals by earlier calculations and learned potentials' estimates, so one may have been missed. Unmeasured cells that seem to be only the host with a little of the guest weren't counted.", "At a charge of +3 it has pushed one Zn so far that it may have taken that atom's site, and left that atom as the interstitial. The two may then cost less apart."], "on HSE06": ["Our DFT code then relaxed the perfect cell and nine of the defect's structures in HSE06, on the same lattice. The perfect cell's atoms hardly moved. The valence-band top is the perfect cell's highest level, moved by HSE06's step from its k-point to the true top, and the gap of 3.4 eV is HSE06's by our DFT code.", "At each structure's end our DFT code searched for a lower electronic state, with the net spin free. The atoms were held in that search, so it can miss a state that is lower only once they have moved. For the states that count it found none more than 0.03 eV lower.", "At a charge of +2 the defect was also relaxed from the structure and spin that it has in DD-RSH-CAM, which gave the state that counts, whose gain on relaxing is from there.", "With r²SCAN, VASP also relaxed the states that are stable or nearly so in a larger supercell, of 128 atoms whose images lie 15.2 Å apart, and corrected them likewise. That changed their energies by −0.16 eV at +3, −0.08 eV at +2, −0.11 eV at +1, −0.03 eV at 0 and −0.01 eV at −1. HSE06 wasn't run in that cell, and its energies at those charges are given the same changes. Any other charge takes the change of the nearest one that was repeated without a trapped carrier. Where its own hole is spread and not trapped, that state takes the change of the one without it.", "Counting from the valence-band top, the study from r²SCAN's energies, in the same gap, has (+3/+2) at 0.60 eV; (+2/+1) at 0.66 eV; (+1/0) unsettled at 1.64 eV; (0/−1) at 2.21 eV. That study's energy at a charge of 0 isn't plain r²SCAN's, whose self-interaction tends to spread a carrier. The trapped hole's energy is taken from its orbital, as calculated in the same structure without that carrier.", "At a charge of 0, with one unpaired electron and 47% of the atoms' spin on one As, it has 1 S at 2.17 Å and 2 Zn at 2.34 to 2.40 Å, and one S atom has moved 1.4 Å away from it. At a charge of +1, it has 2 S at 2.28 to 2.32 Å and 1 Zn at 2.30 Å, and one Zn atom has moved 1.3 Å away from it. At a charge of +2, with one unpaired electron and 54% of the atoms' spin on one As, it has 2 S at 2.29 Å, and one Zn atom has moved 2.2 Å away from it. At a charge of +3, it has 3 S at 2.26 to 2.37 Å, and one Zn atom has moved 2.5 Å away from it.", "The defect's own relaxation in HSE06 gained 0.02 eV at +3, 0.01 eV at +2, 0.02 eV at +1, 0.02 eV at 0, 0.01 eV at −1, 0.01 eV at −2 and 0.65 eV at −3. With self-interaction taken out, the study in r²SCAN traps a hole 2.21 eV from the valence-band top, at a charge of 0. Methods can differ by half an eV or more on such a carrier, even on one structure.", "Its luminescence isn't settled, since in one parabola the forces would account for under half of the relaxation within the cell (as where a bond forms or breaks, or more rarely where one k-point sets the two states' unlike orientations apart in energy). The atoms then move, by 17.3 amu^½ Å in mass-weighted distance. Any error in HSE06's gap passes into these energies. The two charges' structures weren't found in matching places and orientations, and copies that are alike in the crystal can differ in energy in this supercell at its one k-point. So the final state was relaxed again from its copy nearest the initial structure, and ended 0.06 eV higher.", "At a charge of −3 the search's last stage found a form 1.7 eV lower in PBEsol. It isn't counted, since it moved atoms too far out for this cell, may have distorted the crystal as a whole, or didn't settle in r²SCAN, so such a state isn't ruled out, and the energy and levels at that charge may be off by as much. The search stops at a charge of +3, though the defect may have more electrons to lose. So a level may be missing where the Fermi level is low.", "The charge +2 is stable by only 0.01 eV, which is within this method's error, so it may not be stable at all. HSE06 often makes so wide a gap too narrow, by a few tenths of an eV or, in the widest, by over 2 eV, so levels may lie further from one edge or both than is given, and one just inside the true gap may be missed.", "At a charge of +2 and +3 it has pushed one Zn so far that it may have taken that atom's site, and left that atom as the interstitial. The two may then cost less apart."], "on DD-RSH-CAM": ["Our DFT code then relaxed the perfect cell and nine of the defect's structures in DD-RSH-CAM, on the same lattice. The perfect cell's atoms hardly moved. The valence-band top is the perfect cell's highest level, moved by DD-RSH-CAM's step from its k-point to the true top, and the gap of 4.1 eV is DD-RSH-CAM's by our DFT code. DD-RSH-CAM's share of exact exchange falls from 100% at short range to 18% at long range, which is the inverse of the crystal's electronic permittivity, and is half way between at 0.4 Å.", "At each structure's end our DFT code searched for a lower electronic state, with the net spin free. The atoms were held in that search, so it can miss a state that is lower only once they have moved. For the states that count it found none more than 0.03 eV lower.", "At a charge of +2 the defect was also relaxed from the structure and spin that it has in HSE06, which gave no clearly lower state that it holds tightly.", "With r²SCAN, VASP also relaxed the states that are stable or nearly so in a larger supercell, of 128 atoms whose images lie 15.2 Å apart, and corrected them likewise. That changed their energies by −0.16 eV at +3, −0.08 eV at +2, −0.11 eV at +1, −0.03 eV at 0 and −0.01 eV at −1. DD-RSH-CAM wasn't run in that cell, and its energies at those charges are given the same changes. Any other charge takes the change of the nearest one that was repeated without a trapped carrier. Where its own hole is spread and not trapped, that state takes the change of the one without it.", "Counting from the valence-band top, the study from r²SCAN's energies, in HSE06's gap of 3.4 eV, has (+3/+2) at 0.60 eV; (+2/+1) at 0.66 eV; (+1/0) unsettled at 1.64 eV; (0/−1) at 2.21 eV. That puts (+3/+2) 2.78 eV, (+2/+1) 2.72 eV and (0/−1) 1.17 eV below HSE06's conduction-band bottom. That study's energy at a charge of 0 isn't plain r²SCAN's, whose self-interaction tends to spread a carrier. The trapped hole's energy is taken from its orbital, as calculated in the same structure without that carrier.", "At a charge of −1, it has 1 S at 2.20 Å and 3 Zn at 2.32 to 2.37 Å, and one S atom has moved 1.7 Å away from it. At a charge of 0, with one unpaired electron and 49% of the atoms' spin on one As, it has 1 S at 2.17 Å and 2 Zn at 2.35 to 2.42 Å, and one S atom has moved 1.4 Å away from it. At a charge of +1, it has 2 S at 2.26 to 2.30 Å and 1 Zn at 2.32 Å, and one Zn atom has moved 1.3 Å away from it. At a charge of +2, with one unpaired electron and 54% of the atoms' spin on one As, it has 2 S at 2.26 Å, and one Zn atom has moved 2.2 Å away from it. At a charge of +3, it has 3 S at 2.25 to 2.35 Å, and one Zn atom has moved 2.4 Å away from it.", "The defect's own relaxation in DD-RSH-CAM gained 0.05 eV at +3, 0.19 eV at +2, 0.05 eV at +1, 0.03 eV at 0, 0.03 eV at −1, 0.03 eV at −2 and 0.75 eV at −3. With self-interaction taken out, the study in r²SCAN traps a hole 2.21 eV from the valence-band top, at a charge of 0. Methods can differ by half an eV or more on such a carrier, even on one structure.", "Its luminescence isn't settled, since in one parabola the forces would account for under half of the relaxation within the cell (as where a bond forms or breaks, or more rarely where one k-point sets the two states' unlike orientations apart in energy). The atoms then move, by 17.6 amu^½ Å in mass-weighted distance. Any error in DD-RSH-CAM's gap passes into these energies. The two charges' structures weren't found in matching places and orientations, and copies that are alike in the crystal can differ in energy in this supercell at its one k-point. So the final state was relaxed again from its copy nearest the initial structure, and ended 0.08 eV higher.", "At a charge of −3 the search's last stage found a form 1.7 eV lower in PBEsol. It isn't counted, since it moved atoms too far out for this cell, may have distorted the crystal as a whole, or didn't settle in r²SCAN, so such a state isn't ruled out, and the energy and levels at that charge may be off by as much. The search stops at a charge of +3, though the defect may have more electrons to lose. So a level may be missing where the Fermi level is low.", "The charges +2 and 0 are stable by 0.11 eV at most, which is within this method's error, so they may not all be stable.", "At a charge of +2 and +3 it has pushed one Zn so far that it may have taken that atom's site, and left that atom as the interstitial. The two may then cost less apart."]}, "run_times": ["HSE06 single point, with a search for lower states, in our DFT code, 2 runs (54 to 55 atoms): 57 to 116 s each on 8 vCPUs (AMD EPYC).", "HSE06 relaxation, with a search for lower states, in our DFT code, 12 runs (54 to 55 atoms): 53 to 496 s each on 8 vCPUs (AMD EPYC, Intel Xeon).", "HSE06 band edges of the host in our DFT code (2 atoms): 4 s on 16 vCPUs (AMD EPYC).", "DD-RSH-CAM single point, with a search for lower states, in our DFT code, 2 runs (54 to 55 atoms): 165 to 519 s each on 8 vCPUs (AMD EPYC, Intel Xeon).", "DD-RSH-CAM relaxation, with a search for lower states, in our DFT code, 12 runs (54 to 55 atoms): 70 to 1,065 s each on 8 vCPUs (AMD EPYC, Intel Xeon).", "DD-RSH-CAM band edges of the host in our DFT code (2 atoms): 7 s on 16 vCPUs (AMD EPYC).", "HSE06 single point of a reference in our DFT code (2 atoms): 28 s on 8 vCPUs (AMD EPYC).", "r²SCAN single point, with a search for lower states, in our DFT code, 6 runs (54 to 55 atoms): 29 to 104 s each on 8 vCPUs (AMD EPYC, Intel Xeon).", "r²SCAN single point of a reference in our DFT code (2 atoms): 5 s on 8 vCPUs (AMD EPYC).", "G₀W₀ of the host in our DFT code (2 atoms): 15 s on 16 vCPUs (Intel Xeon).", "G₀W₀ of a doped supercell in our DFT code, 2 runs (55 atoms): 75 to 223 s each on 16 vCPUs (AMD EPYC, Intel Xeon)."]}